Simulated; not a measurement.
{"formula": "RhIrZnSi", "space_group": "F-43m", "property": "Bader charges", "method": {"name": "r²SCAN, with Bader's analysis of the density", "program": "our DFT code", "known_error": "In our tests on over 100 crystals, our DFT code's and VASP's mean charges of an element differed by 0.01 e in the median, and by about 0.3 e at most, in perchlorates, where our DFT code's match a calculation with all the electrons."}, "notes": ["A Bader charge is not an oxidation state: in a salt it's usually smaller, and in an alloy it also counts how the atoms share the space.", "Our own script averages the atoms' charges, and gives any maximum of the density on a bond between two like atoms of a non-metal or metalloid to those atoms.", "Electrons between the atoms, as in an electride, count as an atom's unless the density has a maximum there.", "The values leave out spin–orbit coupling."], "structure": {"cell": {"a": 5.917}, "sites": [["Rh", "4a", 0, 0, 0], ["Ir", "4b", 0.5, 0.5, 0.5], ["Zn", "4c", 0.25, 0.25, 0.25], ["Si", "4d", 0.75, 0.75, 0.75]], "relaxed_in": "r²SCAN", "starting_structure": "a calculated one from the Alexandria database"}, "values": {"mean_charges_e": {"Rh": -0.52, "Ir": -1.09, "Zn": 0.64, "Si": 0.97}, "mean_basin_volumes_Å3": {"Rh": 15.0, "Ir": 17.9, "Zn": 9.1, "Si": 9.8}}, "ground_state": {"method": "r²SCAN", "program": "our DFT code", "energy_above_hull_meV_per_atom": 77, "magnetic_order": "none"}, "run_times": {"this_property": ["Our DFT code, r²SCAN single point with Bader charges (4 atoms, 16×16×16 k-mesh): 16 s on 4 vCPUs (Intel Xeon)."]}}